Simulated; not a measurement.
{"formula": "Ba3Lu4O9", "space_group": "R32", "property": "Seebeck coefficient against doping and temperature", "of": {"carriers": "electrons"}, "method": {"name": "Boltzmann equation at a constant relaxation time, on HSE06's bands with spin–orbit coupling, as our own script fitted them to its levels and r²SCAN's", "program": "The DFT code and BoltzTraP2 26.3.1"}, "notes": ["BoltzTraP2 interpolated the bands from 66 k-points that symmetry leaves distinct, and misses further points near the edges by about 2 meV.", "Each mass is that of one parabolic band with as many electrons and the same conductivity or Seebeck coefficient.", "The values without an axis are for grains of all orientations side by side.", "While one sign of carrier conducts, the coefficient depends on how the relaxation time changes with energy, and not on its length. The second set of values has scattering in proportion to the density of states, which in doped crystals missed measurements by more, nearly always falling short, and sometimes had the wrong sign.", "Doping only moves the Fermi level in the static crystal's bands, which is crude at 10²¹ per cm³. Phonon drag and polarons are left out, and whether the crystal can be so doped or so heated isn't calculated.", "The remaining notes are on the crystal's structure and ground state.", "The gap in r²SCAN is typically 20 to 30% too narrow, by our tests."], "caution": "Some of these results are doubtful; see the notes after them.", "structure": {"cell": {"a": 5.999, "c": 24.889}, "sites": [["Ba", "3a", 0, 0, 0], ["Ba", "6c", 0, 0, 0.4183], ["Lu", "6c", 0, 0, 0.157], ["Lu", "6c", 0, 0, 0.2819], ["O", "9d", 0.5498, 0, 0], ["O", "18f", 0.0121, 0.4611, 0.4436]], "relaxed_in": "r²SCAN", "starting_structure": "a calculated one from the Open Quantum Materials Database"}, "values": {"net_doping_per_cm3": [1e+18, 1e+19, 1e+20, 1e+21], "seebeck_coefficient_microvolt_per_K": {"300 K": [-435, -246, -121, -88], "600 K": [-622, -427, -252, -124], "900 K": [-709, -511, -318, -144]}, "seebeck_coefficient_with_scattering_by_density_of_states_microvolt_per_K": {"300 K": [-367, -179, -28, 83], "600 K": [-505, -309, -125, 19], "900 K": [-592, -394, -201, -34]}, "seebeck_coefficient_by_axis_microvolt_per_K": {"a": {"300 K": [-429, -239, -109, -72], "600 K": [-604, -408, -232, -107], "900 K": [-692, -494, -302, -131]}, "c": {"300 K": [-442, -253, -131, -99], "600 K": [-638, -442, -267, -134], "900 K": [-721, -524, -330, -153]}}, "conductivity_over_relaxation_time_1e18_per_ohm_m_s": {"300 K": [0.044, 0.42, 3.1, 13], "600 K": [0.02, 0.2, 1.7, 10], "900 K": [0.012, 0.12, 1.1, 8.2]}, "conductivity_over_relaxation_time_by_axis_1e18_per_ohm_m_s": {"a": {"300 K": [0.033, 0.32, 2.2, 8.0], "600 K": [0.014, 0.14, 1.1, 6.0], "900 K": [0.0074, 0.074, 0.69, 4.7]}, "c": {"300 K": [0.064, 0.63, 4.9, 23], "600 K": [0.033, 0.32, 2.9, 19], "900 K": [0.02, 0.2, 1.9, 15]}}, "fermi_level_above_the_conduction_band_bottom_eV": {"300 K": [-0.06, 0.0, 0.09, 0.19], "600 K": [-0.23, -0.11, 0.02, 0.16], "900 K": [-0.44, -0.26, -0.08, 0.12]}, "conductivity_mass_in_electron_masses": {"300 K": [0.65, 0.67, 0.9, 2.2], "600 K": [1.4, 1.4, 1.6, 2.8], "900 K": [2.4, 2.4, 2.5, 3.4]}, "seebeck_mass_in_electron_masses": {"300 K": [0.64, 0.66, 0.98, 3.1], "600 K": [1.4, 1.4, 1.6, 2.3], "900 K": [1.8, 1.8, 1.8, 1.9]}, "highest_power_factor_over_relaxation_time_1e10_W_per_m_K2_s": {"300 K": 10, "600 K": 16, "900 K": 18}, "doping_at_that_power_factor_per_cm3": {"300 K": 9e+20, "600 K": 7e+20, "900 K": 6e+20}, "seebeck_coefficient_at_that_power_factor_microvolt_per_K": {"300 K": -93, "600 K": -147, "900 K": -178}, "with_a_coefficient_of_at_least_100_microvolt_per_K": {"highest_power_factor_over_relaxation_time_1e10_W_per_m_K2_s": {"300 K": 9.9}, "doping_at_that_power_factor_per_cm3": {"300 K": 6e+20}, "seebeck_coefficient_at_that_power_factor_microvolt_per_K": {"300 K": -100}}, "gap_of_these_bands_eV": 4.66}, "ground_state": {"method": "r²SCAN", "program": "dft", "energy_above_hull_meV_per_atom": 8, "magnetic_order": "none"}, "notes_on_the_results": {"notes": ["The bands are r²SCAN's, corrected by a fit to HSE06's own levels at 58 k-points. Near the edges the fit misses a point that is left out of it by about 19 meV, on average.", "The bands have a gap of 4.66 eV, against a gap of 3.41 eV in r²SCAN with spin–orbit coupling.", "Within 0.3 eV of their bottom, the conduction bands have minima at Γ (one valley) and at the zone-boundary point k = (0.5, 0, 0.5) (3 valleys, 0.17 eV higher). Here k is in the reciprocal axes of the conventional cell. Near the valence band's top the fit misses one of HSE06's own levels by 125 meV. Valleys with a barrier of under 15 meV between them count as one.", "The highest power factor is sought among the dopings of 10¹⁷ to 10²¹ per cm³ that give the coefficient the carriers' own sign, and leave the Fermi level within 0.5 eV of the gap. At 300 K its coefficient is under 100 μV/K in size, so the carriers' own conduction of heat would leave a poor thermoelectric.", "The remaining notes are on the crystal's structure and ground state.", "The crystal lies 8 meV per atom above another structure of this formula, one from the Materials Project in space group R3."], "on_the_method": {"known_error": "In our only tests with gaps over 1 eV in r²SCAN, on three oxides and TiCoSb, whose gaps reach 2.2 eV, it fell short of all 14 measured coefficients, typically by a third."}}, "run_times": {"this_property": ["r²SCAN+SOC single point with band energies, 5 runs (16 atoms, 49 k-points): from 19 s (bands at 4 k-points) to 59 s (bands at 77 k-points) on 16 vCPUs (AMD EPYC), summing to 2.6 min.", "Gaussian-process model of a hybrid's correction to the bands, 5 runs: 1 to 3 s each on 4 vCPUs (AMD EPYC), summing to 9 s.", "HSE06+SOC single point with band energies, 5 runs (16 atoms, 16 k-points, light settings): from 1.9 min (bands at 9 k-points) to 3.2 min (bands at 12 k-points) on 32 vCPUs (AMD EPYC), summing to 13 min.", "BoltzTraP2, band interpolation and Boltzmann transport (16 atoms, 52 bands, 66 irreducible k-points): 12 s on 4 vCPUs (AMD EPYC).", "BoltzTraP2, band interpolation and search for valleys (16 atoms, 52 bands, 66 irreducible k-points): 3 s on 4 vCPUs (AMD EPYC).", "Together these used 7.6 vCPU-hours."]}}